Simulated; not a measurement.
{"formula": "Ba3Sr3Ag2Zn", "space_group": "Amm2", "property": "magnetic ground state among collinear orders", "method": {"name": "r²SCAN", "program": "dft", "known_error": "On metals with no moment on V to Ni or in an f shell in our tests, it told rightly whether a magnet has a net moment or is an antiferromagnet in 4 of 7, gave moments to 7 of 18 that have no magnetic order, and made weak magnets' moments several times too large. Its competing phases and elements may have used any of our builds. Put on one zero, their energies agreed within 0.13 meV per atom in nine of ten, but about one magnetic run in fifty ended in another state."}, "notes": ["The moments are spins alone, and a site's is that within a sphere whose radius is about 0.4 of its atom's shortest bond.", "A label such as Ba1 counts that element's sites, in the structure's order.", "r²SCAN can give a metal moments that are too large, or that the real one lacks, and can choose the wrong order."], "caution": "Some of these results are doubtful; see the notes after them.", "structure": {"cell": {"a": 5.244, "b": 15.814, "c": 8.738}, "sites": [["Ba", "2a", 0, 0, 0], ["Ba", "4d", 0, 0.1298, 0.3828], ["Sr", "2b", 0.5, 0, 0.6603], ["Sr", "4e", 0.5, 0.2019, 0.0331], ["Ag", "4d", 0, 0.167, 0.761], ["Zn", "2b", 0.5, 0, 0.2546]], "relaxed_in": "r²SCAN", "starting_structure": "a calculated one from the Alexandria database"}, "values": {"magnetic_order": "antiferromagnetic", "kind_of_order_is_decided_in_this_method": true, "net_moment_μB_per_formula_unit": 0.0, "site_moments_μB": {"Ba1": [0.07, -0.07], "Ba2": [0.04, -0.04], "Sr1": [0.05, -0.05], "Sr2": [0.06, -0.06], "Zn": [0.32, -0.32]}, "list_of_orders": [{"order": "the ground state's order (spins opposed in none of the Zn–Zn pairs at 5.30 Å and 2/3 at 8.86 Å)", "energy_meV_per_magnetic_atom": -20}, {"order": "parallel spins", "energy_meV_per_magnetic_atom": 0}, {"order": "parallel spins on Zn with the smaller Zn opposed (0.2 μB on only half of the Zn)", "energy_meV_per_magnetic_atom": 18.4}, {"order": "spins opposed in all of the Zn–Zn pairs at 5.30 Å and none at 8.86 Å (0.2 μB on Zn)", "energy_meV_per_magnetic_atom": 46}]}, "ground_state": {"method": "r²SCAN", "program": "dft", "energy_above_hull_meV_per_atom": 91}, "notes_on_the_results": {"notes": ["By their coarse meshes of k-points, the list's energies can be several meV off.", "In a separate calculation of its elastic constants at 0 K, a strain lowered the structure's energy, so it came out mechanically unstable. These values are for it undistorted.", "The crystal's relaxation began in space group P-62m with 9 atoms in the primitive cell, and didn't keep that symmetry.", "Spins are parallel out to 8.74 Å, and opposed in all of the Zn–Zn pairs at 9.03 Å and in none at 10.19 Å. The spins form alternating (010) layers, 7.9 Å apart. In the usual hexagonal axes of the undistorted crystal, they are (100) layers.", "This is the lowest state found from five collinear starts. The list's distances and energies, per Zn, are from rougher runs with fewer k-points, on the structure relaxed from parallel spins. With the two compared states relaxed and with the full k-points, this state lies 37 meV per Zn below parallel spins. The list leaves out the state without moments, which lies at +92."]}}